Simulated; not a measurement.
{"formula": "SrCaLaBiO6", "space_group": "Pc", "property": "elastic stiffness", "method": {"name": "r²SCAN, from the stresses under strains of about 1% with the atoms relaxed, at 0 K", "program": "dft", "known_error": "In our tests of r²SCAN on semiconductors and insulators without moments, the bulk modulus was typically 6% from the measured one (167 crystals), and the shear modulus 4%, mostly too high (57)."}, "notes": ["The constants are the independent ones, in Voigt's notation, with x along a and y in the plane of a and b.", "The first three moduli are a polycrystal's, as Hill's means of Reuss's and Voigt's bounds, and they give the sound speeds and the Debye temperature. The hydrostatic bulk modulus is a single crystal's, in the limit of zero pressure. The minimum conductivity is Cahill's estimate of what vibrations alone would carry in the same solid fully disordered, at high temperature, and isn't the crystal's.", "An elastically stable crystal can still have unstable vibrations.", "The values leave out spin–orbit coupling.", "The remaining notes are on the crystal's structure and ground state.", "The gap in r²SCAN is typically 20 to 30% too narrow, by our tests."], "values": {"bulk_modulus_GPa": 119, "shear_modulus_GPa": 57.0, "young_modulus_GPa": 147, "poisson_ratio": 0.29, "elastically_stable": true, "elastic_constants_GPa": {"C11": 193, "C12": 93.2, "C13": 78.0, "C22": 201, "C23": 75.5, "C33": 185, "C44": 65.0, "C55": 53.7, "C66": 58.0, "C15": 0.2, "C25": 8.0, "C35": -10.6, "C46": 3.4}, "density_g_per_cm3": 6.37, "hydrostatic_bulk_modulus_GPa": 119, "bulk_modulus_bounds_GPa": [119, 119], "shear_modulus_bounds_GPa": [56.4, 57.5], "universal_anisotropy_index": 0.1, "bulk_over_shear_modulus": 2.09, "young_moduli_along_x_y_z_GPa": [138, 144, 142], "linear_compressibilities_along_x_y_z_per_TPa": [2.64, 2.51, 3.28], "longitudinal_sound_speed_km_per_s": 5.53, "transverse_sound_speed_km_per_s": 2.99, "mean_sound_speed_km_per_s": 3.34, "debye_temperature_K": 404, "minimum_lattice_thermal_conductivity_W_per_m_K": 1.1}, "structure": {"cell": {"a": 5.848, "b": 6.068, "c": 10.244, "beta": 124.91}, "sites": [["Sr", "2a", 0, 0.2026, 0], ["Ca", "2a", 0.2636, 0.2455, 0.7499], ["La", "2a", 0.5267, 0.3075, 0.497], ["Bi", "2a", 0.7635, 0.2472, 0.2504], ["O", "2a", 0.1213, 0.2057, 0.4868], ["O", "2a", 0.4259, 0.301, 0.013], ["O", "2a", 0.5271, 0.0657, 0.3085], ["O", "2a", 0.632, 0.474, 0.8147], ["O", "2a", 0.8737, 0.0463, 0.6877], ["O", "2a", 0.9993, 0.4439, 0.201]], "relaxed_in": "r²SCAN", "starting_structure": "a calculated one from the Materials Project"}, "ground_state": {"method": "r²SCAN", "program": "dft", "energy_above_hull_meV_per_atom": 0, "magnetic_order": "none"}, "run_times": {"this_property": ["r²SCAN relaxation in a fixed cell for the elastic constants, 9 runs (20 atoms, 72 k-points): from 51 s to 7.1 min (both of those: 5 steps) on 4 vCPUs, summing to 22 min."]}}